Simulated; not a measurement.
{"formula": "PdSi", "space_group": "Pnma", "property": "core-level binding energy in X-ray photoemission", "of": {"line": "Pd 3d5/2"}, "method": {"name": "HSE06 without the valence electrons' spin–orbit coupling, with a core electron lifted to the Fermi level on one atom in a supercell of 32 atoms, and the valence electrons relaxed (ΔSCF)", "program": "dft", "known_error": "In our tests without moments, this calculation in HSE06 put 15 measured lines of elements past Ti too low by 0.4 to 2.8 eV, so only differences between one element's crystals should be set against measurements."}, "notes": ["The energies are the calculation's own, with no measured line to set their scale. In the supercell, the DFT code's search for a lower state of the electrons was off. Satellites, vibrations and surfaces are left out."], "structure": {"cell": {"a": 5.582, "b": 3.451, "c": 6.132}, "sites": [["Pd", "4c", 0.0029, 0.25, 0.1912], ["Si", "4c", 0.1761, 0.25, 0.5723]], "relaxed_in": "r²SCAN", "starting_structure": "a measured one from the Crystallography Open Database"}, "values": {"binding_energy_from_the_fermi_level_eV": 335.47, "counted_from": "the Fermi level"}, "ground_state": {"method": "r²SCAN", "program": "dft", "energy_above_hull_meV_per_atom": 2, "magnetic_order": "none"}, "notes_on_the_results": {"notes": ["The same calculation in plain r²SCAN gives 337.77 eV. Part of that difference is the core's own, and alike in all of the element's crystals."]}, "run_times": {"this_property": ["HSE06 single point (8 atoms, 256 k-points): 89 s on 16 vCPUs (AMD EPYC).", "HSE06 ΔSCF core-level binding energy from a ground state and a spin-polarised core-hole run (32 atoms, 4×4×4 k-mesh): 21 min on 32 vCPUs (AMD EPYC).", "r²SCAN single point (8 atoms, 256 k-points): 6 s on 4 vCPUs (AMD EPYC).", "r²SCAN ΔSCF core-level binding energy from a ground state and a spin-polarised core-hole run (32 atoms, 4×4×4 k-mesh): 2.0 min on 16 vCPUs (AMD EPYC).", "Together these used 12 vCPU-hours."]}}